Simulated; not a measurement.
{"formula": "BaAl2Te4", "space_group": "P4/nbm", "property": "self-trapping of a carrier as a small polaron", "of": {"carrier": "electron"}, "method": {"name": "r²SCAN+rVV10 supercell at one k-point, searched from several distortions in PBEsol, with the carrier's self-interaction avoided by taking its energy from an orbital of the distorted, neutral cell and its forces from a run with a twentieth of it", "program": "VASP 6.6.1, with our DFT code for the permittivities", "known_error": "In 34 cases in oxides and halides, of which only three were free holes, it agreed with measurement on whether a carrier traps itself."}, "notes": ["A starting distortion around a single atom was calculated for Al and Ba, and for no other element.", "The values leave out spin–orbit coupling.", "The remaining notes are on the crystal's structure and ground state.", "The gap in r²SCAN+rVV10 is typically 20 to 30% too narrow, by our tests.", "With spin–orbit coupling a gap in r²SCAN+rVV10 is usually too narrow, so it needn't be nearer the real one than the gap without."], "values": {"trapping_energy_eV": 0.0}, "structure": {"origin_choice": 2, "cell": {"a": 8.551, "c": 6.709}, "sites": [["Ba", "2a", 0.25, 0.25, 0], ["Al", "2c", 0.75, 0.25, 0], ["Al", "2d", 0.75, 0.25, 0.5], ["Te", "8m", 0.0821, 0.9179, 0.2513]], "relaxed_in": "r²SCAN+rVV10", "starting_structure": "a measured one from the Crystallography Open Database"}, "ground_state": {"method": "r²SCAN+rVV10", "program": "our DFT code", "energy_above_hull_meV_per_atom": 0, "magnetic_order": "none"}, "notes_on_the_results": {"notes": ["The supercell has 56 atoms, and its images lie 13.4 Å apart. In that cell, at one mean-value k-point, away from Γ, VASP relaxed four starting distortions with PBEsol, in which none bound the electron, and then the likeliest of them with r²SCAN+rVV10. In r²SCAN+rVV10, at that k-point, the undistorted cell's lowest empty orbital is 46% on Al, 39% on Te and 15% on Ba, counting only what lies within spheres about the atoms, which would miss much of it if it is s-like.", "No self-trapped electron was found. From the likeliest starting structure it spread too far to count as localised in both functionals, even when the forces that it exerts on the atoms were artificially increased. So the trapping energy is given as 0. A large polaron, wider than the cell, isn't ruled out."]}, "run_times": {"this_property": ["Our DFT code, r²SCAN single point, 2 runs (14 atoms): 11 s (24 k-points) and 13 s (72 k-points) on 4 vCPUs (AMD EPYC).", "Our DFT code, r²SCAN single point with band energies (14 atoms, 24 k-points, bands at 34 k-points): 9 s on 16 vCPUs (AMD EPYC).", "Our DFT code, r²SCAN single point with band energies (14 atoms, 24 k-points, bands at 11 k-points): 12 s on 4 vCPUs (AMD EPYC).", "Our DFT code, r²SCAN DFPT Γ-point phonons, permittivity and Born charges with their ground state (14 atoms, 36 k-points, further k-points of its own for the field's response): 14 min on 4 vCPUs (AMD EPYC 7R32)."]}}